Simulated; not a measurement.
{"formula": "LaMn3Si2", "space_group": "C2/m", "property": "orbital make-up of the electronic states", "method": {"name": "r²SCAN, with Löwdin's projections of the states", "program": "our DFT code", "known_error": "In our tests on 61 crystals, our DFT code and VASP agreed within 0.05 eV on a centre and 1 point on a share nine times in ten, but another choice of orbitals often changes a share by 10 to 60% of itself, and typically moves a centre by 0.1 eV, or by 0.3 for an early metal's d and 0.7 for a metal's p."}, "notes": ["Our DFT code projects the states on free atoms' orbitals, made orthogonal by Löwdin's method, and our own script averages over energy, so counts and shares are approximate.", "A shell's centre is the mean energy of the middle 80% of its filled states, over all its element's atoms, and its marks are the means around their 10% and 90% points. Its count includes its share of the bonds, so a formally empty shell has one too.", "Energies are from the Fermi level, and states are counted down to −12 eV, or −17 for La 5d and Si 3p. A shell may have gaps between its marks, so its centre is a mean and needn't be a level. Weight in a distant band can pull a mark far out, and the centre too.", "Densities of states are of both spins, and are converged to about 5%, except beside narrow peaks and in dips. Those at the Fermi level are averaged over about 0.1 eV, so beside a steep edge they take in its tail.", "The rest of the states lies in shells that aren't named, such as most elements' outer s, or in no orbital, as between the atoms. Most metals' empty p shells aren't projected on, so their neighbours' counts and shares take in part of that weight.", "The d shell of La is wide enough to take in part of the neighbours' states, so its weight in the filled states and at the Fermi level can be too high.", "The f shell of La is empty in the free atom, so its count is mixed in from other states, and its weight in the filled states and at the Fermi level depends much on the projection.", "The remaining notes are on the crystal's structure and ground state.", "r²SCAN can give a metal moments that are too large, or that the real one lacks, and can choose the wrong order.", "r²SCAN's large moments on Mn made several metals' volumes over 5% too large in our tests."], "structure": {"cell": {"a": 15.463, "b": 4.052, "c": 7.628, "beta": 115}, "sites": [["La", "4i", 0.152, 0, 0.0656], ["Mn", "4i", 0.0369, 0, 0.372], ["Mn", "4i", 0.3176, 0, 0.548], ["Mn", "4i", 0.4127, 0, 0.3383], ["Si", "4i", 0.1906, 0, 0.6747], ["Si", "4i", 0.4792, 0, 0.8274]], "relaxed_in": "r²SCAN", "starting_structure": "a calculated one from the Alexandria database"}, "values": {"filled_shells": {"La 5d": {"electrons_per_atom": 2.3, "centre_eV": -2.44, "lower_mark_eV": -7.1, "upper_mark_eV": -0.4}, "La 4f": {"electrons_per_atom": 0.2, "centre_eV": -1.72, "lower_mark_eV": -4.9, "upper_mark_eV": -0.2}, "Mn 3d": {"electrons_per_atom": 5.6, "centre_eV": -3.22, "lower_mark_eV": -4.6, "upper_mark_eV": -1.2}, "Si 3p": {"electrons_per_atom": 3.3, "centre_eV": -3.09, "lower_mark_eV": -5.7, "upper_mark_eV": -1.1}}, "states_at_the_fermi_level_per_eV_per_atom": 0.67, "mean_states_per_eV_per_atom_in_ranges_from_the_fermi_level": {"−1.5 to 0 eV": 0.51, "−0.3 to 0 eV": 0.58, "0 to 0.3 eV": 0.54, "0 to 1.5 eV": 0.9}, "shares_at_the_fermi_level_percent": {"Mn 3d": 59, "Si 3p": 13, "La 5d": 13, "La 4f": 3, "the rest": 12}, "states_at_the_fermi_level_per_eV_per_atom_of_its_element": {"La 5d": 0.51, "La 4f": 0.11, "Mn 3d": 0.8, "Si 3p": 0.26}}, "ground_state": {"method": "r²SCAN", "program": "our DFT code", "energy_above_hull_meV_per_atom": 38, "magnetic_order": "antiferromagnetic"}, "notes_on_the_results": {"notes": ["Within 1.5 eV of the Fermi level the density of states, per eV and atom and averaged over about 0.1 eV, is highest (1.35) at the upper end of that range. Within 1.5 eV of the Fermi level it is lowest (0.26) at −0.70 eV."]}, "run_times": {"this_property": ["Our DFT code, r²SCAN single point with density of states (12 atoms, 405 k-points, 2,890-point k-mesh for the density of states, spin-polarised): 6.2 min on 16 vCPUs (AMD EPYC)."]}}